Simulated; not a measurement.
{"formula": "Ag4SiS4", "space_group": "C2", "property": "Bader charges", "method": {"name": "r²SCAN, with Bader's analysis of the density", "program": "our DFT code", "known_error": "In our tests on over 100 crystals, our DFT code's and VASP's mean charges of an element differed by 0.01 e in the median, and by about 0.3 e at most, in perchlorates, where our DFT code's match a calculation with all the electrons."}, "notes": ["Sites are numbered by element in the order of the structure's list, and are given only where an element's atoms differ by 0.05 e or more.", "A Bader charge is not an oxidation state: in a salt it's usually smaller, and in an alloy it also counts how the atoms share the space.", "Our own script averages the atoms' charges, and gives any maximum of the density on a bond between two like atoms of a non-metal or metalloid to those atoms.", "The remaining notes are on the crystal's structure and ground state.", "r²SCAN puts Cu's and Ag's filled d levels too high, so such a compound's gap is typically 0.6 to 1.1 eV too narrow, and can close."], "values": {"mean_charges_e": {"Ag": 0.43, "Si": 2.65, "S": -1.09}, "charges_of_unlike_sites_e": {"S1": -1.13, "S2": -1.06}, "mean_basin_volumes_Å3": {"Ag": 19.5, "Si": 5.8, "S": 25.4}}, "structure": {"cell": {"a": 11.273, "b": 6.358, "c": 6.04, "beta": 121.05}, "sites": [["Ag", "2a", 0, 0, 0], ["Ag", "2b", 0, 0.4068, 0.5], ["Ag", "4c", 0.1456, 0.0233, 0.6143], ["Si", "2a", 0, 0.5085, 0], ["S", "4c", 0.1264, 0.6902, 0.3415], ["S", "4c", 0.1464, 0.3121, 0.9682]], "relaxed_in": "r²SCAN", "starting_structure": "a calculated one from the Alexandria database"}, "ground_state": {"method": "r²SCAN", "program": "our DFT code", "energy_above_hull_meV_per_atom": 87, "magnetic_order": "none"}, "run_times": {"this_property": ["Our DFT code, r²SCAN single point with Bader charges (9 atoms, 192 k-points): 27 s on 4 vCPUs (AMD EPYC)."]}}